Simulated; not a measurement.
{"formula": "Ca2B5O9Cl·H2O", "space_group": "P1", "property": "a calculation that gave no result", "of": {"calculation": "Bader's analysis"}, "method": {"name": "Bader's analysis, for the crystal as relaxed in r²SCAN", "program": "dft"}, "notes": ["The remaining notes are on the crystal's structure and ground state.", "The gap in r²SCAN is typically 20 to 30% too narrow, by our tests."], "structure": {"cell": {"a": 6.292, "b": 6.48, "c": 17.49, "alpha": 84.04, "beta": 79.78, "gamma": 61.06}, "sites": [["Ca", "1a", 0, 0, 0], ["Ca", "1a", 0.0332, 0.4688, 0.152], ["Ca", "1a", 0.2106, 0.9092, 0.6691], ["Ca", "1a", 0.3111, 0.0375, 0.3379], ["Ca", "1a", 0.3616, 0.4742, 0.4852], ["Ca", "1a", 0.704, 0.4557, 0.8187], ["H", "1a", -0.0272, 0.9532, 0.1727], ["H", "1a", 0.4523, 0.9931, 0.8398], ["H", "1a", 0.6468, 0.937, 0.5115], ["H", "1a", 0.7347, 0.8868, 0.8303], ["H", "1a", 0.7218, 0.9881, 0.1545], ["H", "1a", 0.8223, 0.0448, 0.4972], ["B", "1a", 0.1515, 0.4347, 0.8604], ["B", "1a", 0.2361, 0.5876, 0.3276], ["B", "1a", 0.262, 0.4282, 0.7106], ["B", "1a", 0.371, 0.3228, 0.9707], ["B", "1a", 0.465, 0.4745, 0.1938], ["B", "1a", 0.5182, 0.8781, 0.9978], ["B", "1a", 0.5694, 0.4773, 0.0437], ["B", "1a", 0.6096, 0.0303, 0.6662], ["B", "1a", 0.6847, 0.364, 0.3035], ["B", "1a", 0.6819, 0.3642, 0.661], ["B", "1a", 0.7921, 0.4867, 0.5273], ["B", "1a", 0.829, 0.9197, 0.3348], ["B", "1a", 0.8848, 0.5143, 0.3775], ["B", "1a", 0.9066, 0.5894, 0.6365], ["B", "1a", 0.9232, 0.5454, 0.9934], ["O", "1a", 0.0719, 0.8466, 0.3347], ["O", "1a", 0.1112, 0.4459, 0.7863], ["O", "1a", 0.109, 0.6049, 0.6568], ["O", "1a", 0.1365, 0.4593, 0.3834], ["O", "1a", 0.151, 0.507, 0.0131], ["O", "1a", 0.2571, 0.5209, 0.2469], ["O", "1a", 0.3487, 0.1025, 0.9827], ["O", "1a", 0.3636, 0.1852, 0.6813], ["O", "1a", 0.3702, 0.3801, 0.8838], ["O", "1a", 0.4293, 0.7203, 0.0112], ["O", "1a", 0.434, 0.4641, 0.1198], ["O", "1a", 0.4649, 0.546, 0.3472], ["O", "1a", 0.4588, 0.4823, 0.7173], ["O", "1a", 0.5899, 0.3029, 0.9918], ["O", "1a", 0.6038, 0.8563, 0.8216], ["O", "1a", 0.6274, 0.4464, 0.5814], ["O", "1a", 0.6617, 0.0723, 0.4888], ["O", "1a", 0.6641, 0.1416, 0.3153], ["O", "1a", 0.6649, 0.81, 0.6475], ["O", "1a", 0.6823, 0.4223, 0.2175], ["O", "1a", 0.7402, 0.7616, 0.3493], ["O", "1a", 0.7581, 0.4841, 0.4533], ["O", "1a", 0.7612, 0.8058, 0.9967], ["O", "1a", 0.7793, 0.1035, 0.6664], ["O", "1a", 0.8198, 0.4242, 0.0506], ["O", "1a", 0.871, 0.4026, 0.6806], ["O", "1a", 0.904, 0.3459, 0.3236], ["O", "1a", 0.8998, 0.9033, 0.1389], ["O", "1a", 0.9494, 0.467, 0.9142], ["O", "1a", 0.9575, 0.5397, 0.5503], ["Cl", "1a", 0.0408, 0.9708, 0.835], ["Cl", "1a", 0.2143, 0.9561, 0.5041], ["Cl", "1a", 0.3512, 1.0015, 0.1783]], "relaxed_in": "r²SCAN", "starting_structure": "a measured one from the Crystallography Open Database"}, "ground_state": {"method": "r²SCAN", "program": "dft", "energy_above_hull_meV_per_atom": 0, "magnetic_order": "none"}, "notes_on_the_results": {"notes": ["The DFT code has no result, since this run didn't finish."]}, "run_times": {"this_calculation": ["r²SCAN single point with Bader charges, stopped by an error, 3 runs (60 atoms, 70 k-points): 82 s to 4.4 min each on 16 vCPUs (AMD EPYC), summing to 8.6 min."]}}